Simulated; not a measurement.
{"formula": "TlCuSe2", "space_group": "I-42d", "property": "relaxed structure and ground state", "method": {"name": "SCAN", "program": "VASP 6.6.1", "in_general": "The crystal is relaxed with density functional theory in VASP, a plane-wave PAW code, using SCAN, a meta-GGA functional, with spin. DFT starts from a learned potential's guess (PET-MAD or PET-OMat) where that lies near the starting structure, and from the starting structure too where the guess goes far. A few collinear magnetic orders are tried wherever a moment survives, and the relaxation keeps the starting symmetry unless such an order lowers it. All this is at 0 K, for perfectly ordered crystals, without zero-point energy, spin–orbit coupling, a Hubbard U or long-range dispersion forces. VASP gives the energies, forces and stresses, and our own optimiser moves the atoms and the cell, with the stress corrected for the finite cutoff."}, "structure": {"cell": {"a": 5.876, "c": 11.792}, "sites": [["Tl", "4a", 0, 0, 0], ["Cu", "4b", 0, 0, 0.5], ["Se", "8d", 0.2975, 0.25, 0.125]], "relaxed_in": "SCAN", "starting_structure": "a measured one from the Crystallography Open Database", "before_relaxation": {"space_group": "I-42d", "cell": {"a": 5.844, "c": 11.623}, "sites": [["Tl", "4a", 0, 0, 0], ["Cu", "4b", 0, 0, 0.5], ["Se", "8d", 0.27, 0.25, 0.125]]}}, "values": {"volume_Å3_per_atom": 25.45, "density_g_per_cm3": 6.95, "formation_energy_eV_per_atom": -0.235, "band_gap_eV": 0.0, "magnetic_order": "none"}, "measured": ["Measured at an unlisted temperature: a = 5.844 Å and c = 11.623 Å (Hahn et al., Zeitschrift für anorganische und allgemeine Chemie 271, 153, 1953; COD 1542209). The relaxed volume is 2.6% larger. In the measured cell, the relaxed fractional coordinates put every atom within 0.17 Å of its measured place."], "notes_on_the_results": {"notes": ["Relaxed TlCuSe₂: space group I-42d, 8 atoms in the primitive cell, 25.45 Å³ per atom, 6.95 g/cm³", "Neighbours: Tl has 4 Se at 2.72 Å [TlSe₄ tetrahedron, angles 107 to 114°]. Cu has 4 Se at 2.40 Å [CuSe₄ tetrahedron, angles 104 to 112°]. Se has 2 Cu at 2.40 Å (120° apart) and 2 Tl at 2.72 Å.", "DFT ends in this structure both from the starting structure and from a learned potential's guess.", "Formation energy: −0.235 eV per atom, from hcp Tl (space group P6_3/mmc), fcc Cu (space group Fm-3m) and trigonal Se (space group P3_121).", "Magnetism: no moments. No lower state came from starting with parallel spins.", "Band gap (SCAN): none, as the valence and conduction bands overlap, by at least 0.03 eV. The density of states at the Fermi level, averaged over about 0.1 eV, is 0.05 per eV per atom."]}, "run_times": {"this_calculation": ["VASP, SCAN single point, 5 runs (8 atoms): from 3.4 min (147 k-points, light settings) to 7.5 min (245 k-points) on 4 vCPUs (AMD EPYC), summing to 26 min.", "The learned potential PET-OMat, finite-difference Hessian to precondition DFT's relaxation, 2 runs (8 atoms): 7 to 8 s each on 4 vCPUs (Intel Xeon).", "VASP, SCAN relaxation, 2 runs (8 atoms): 5.8 min (36 k-points, 5 steps) and 6.5 min (5×5×5 k-mesh, 3 steps) on 16 vCPUs.", "VASP, SCAN single point with band energies (8 atoms, 245 k-points, bands at 282 k-points): 15 min on 16 vCPUs (AMD EPYC).", "Together these used 9.0 vCPU-hours."]}}